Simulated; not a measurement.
{"property": "hyperfine couplings of a paramagnetic defect, as ESR and ENDOR would see them", "host": "anatase TiO₂", "formula": "TiO2", "defect": "Mn on a site of Ti", "symbol": "Mn_Ti", "charge": 1, "spin_S": "2", "method": "Every coupling is calculated by DFT, and not measured, in the plane-wave PAW program VASP 6.6.1 (a patched build), with the tensors as in Szász, Hornos, Marsman and Gali (Phys. Rev. B 88, 075202). Each is under its method's name: the screened hybrid HSE06; DD-PBE0, an unscreened hybrid with a share of 1/ε∞ = 0.166 of exact exchange (with ε∞ from r²SCAN in our DFT code); the meta-GGA r²SCAN; or the GGA PBEsol. With less exact exchange a trapped carrier tends to spread further. The cell has 162 sites, on r²SCAN's lattice from our DFT code, with the Γ point alone, a cutoff of 400 eV and the PAW files Mn_pv, O and Ti_sv. The starting structure and the spin came from an earlier search over sites, shapes and spins, in r²SCAN and HSE06 in our DFT code. HSE06 relaxed it at that spin, aiming at forces under 0.05 eV/Å. Each method was then made self-consistent at that one structure and spin, from HSE06's orbitals. The contact term includes VASP's perturbative term for the core's polarisation at Mn, O and Ti, which VASP finds with a GGA's potential in every method. No zero-field splitting is given, since this method can't give one for spins on heavier atoms or on separate anions. The calculation is scalar-relativistic, with no spin–orbit coupling, and so has no g shift and no orbital term. It has no vibrations either. Nuclear spins, moments and abundances are from EasySpin's table, after Stone (IAEA INDC(NDS)-0658 and 0650).", "lab_check": "For transition-metal guests' own nuclei, the method missed its check against 28 measured couplings: HSE06's median error in a coupling's size was 39%, with 8 within 30%. DD-PBE0's was 39%, r²SCAN's 51% and PBEsol's 48%. Even the 16 d³ and d⁵ ions of V to Fe, which have little orbital moment, were all too small in size in HSE06, by 30 to 57%. The 5 d⁷ and d⁸ ions of Co, Ni and Cu, whose orbital term is left out, were all too large, by 15 to 216%. For nuclei other than transition-metal guests' own, the method passed its check against 73 measured couplings of 45 centres: HSE06's median error in a coupling's size was 7%, with 65 within 30%. DD-PBE0's was 7%, r²SCAN's 10% and PBEsol's 19%. HSE06's median error in 16 measured quadrupole couplings' sizes was 8%, and 58 of 71 centres had the point group of their source's model. Signs weren't checked, and many of the measured values were read from abstracts or from others' tables. Another 8 measured centres have no finished calculation.", "known_error": "In tests in HSE06 on a few centres, the largest coupling of the atom with the most spin changed by up to 7% in a cell twice as large (5 centres, in SiC, AlN, Si₃N₄ and HfO₂), by up to 3% with a higher cutoff and finer grids (9 centres), and by under 1% when relaxed further (10). In the first two of those tests, weaker couplings changed by up to 11% and 6%. All of those were at the Γ point. For five more centres in smaller cells of InGaZnO₄, In₂O₃ and ZnO, three of them at a mean-value point, the higher cutoff and finer grids changed none by over 4%. In narrower gaps the spin reaches further, and the errors are larger: for Se⁺ in Si, in PBEsol, 512 sites on a mesh changed the nearest Si's coupling by about 20%, and a weaker one by over a factor of two. Each PAW file was tested on a few small radicals or free ions, against all-electron X2C in PySCF in the same functional, with the coupling's operator by our own code. Each isotope below has VASP's error in a for the worst test with s-like spin, and for the worst with pure p or d spin, whose a comes from polarisation alone, where there was such a test. Those errors are percentages of the all-electron HSE06 value, and a positive one lies on the side away from zero. With p or d spin, much of r²SCAN's and PBEsol's difference from HSE06 in a is this error in the core's treatment, so b and the atoms' spins compare the functionals more fairly. The field gradients weren't tested in that way. Quadrupole couplings of B, Zn, Ga, Ge and In may be somewhat off. Searching 47 defects again, with three times the random moves, found a state that was over 0.1 eV lower at 5 of their 154 stable charges (3%), all in oxides.", "definitions": "Couplings are for H = S·A·I, with the state's whole spin S, and include the sign of the isotope's magnetic moment. The isotropic part a is the contact term. The axial part b is half of the dipolar principal value of largest size, so an axial tensor has a + 2b along its axis and a − b across it. At g = 2, 28.0 MHz splits a line by 1 mT. Vzz is the electric field gradient's principal value of largest size, and η is |Vxx − Vyy|/|Vzz|. In the methods other than HSE06, b and Vzz are from the principal values whose axes lie nearest to HSE06's. An atom's spin is the net spin, in electrons, of all the space that is nearer to it than to any other atom, so a vacancy's is shared among its neighbours. The parts by angular momentum are those within its PAW sphere, which misses much of a diffuse orbital and can take in some of a neighbour's. Places are in Å from the defect's middle. They and the axes are in the Cartesian frame of the primitive cell below. A small v is a vacancy.", "notes": ["The search met a lower state, at this charge or another, in which the host had rearranged further or another defect had formed. That state wasn't taken as a start.", "The search's lowest state has opposed spins, whose couplings one determinant can't give, so the state with those spins parallel is given by our choice.", "Another state, with Sz = 1, was relaxed too, and in HSE06 lies 0.03 eV below this one, which is too close to tell which is the ground state. That one has opposed spins, and so is a mixture of spin states, whose own energies usually lie further apart.", "In PBEsol a level is partly filled, or a filled one lies above an empty one, so there the state isn't a gapped ground state at this spin.", "Spin lies in the d shell of Mn. Except in high-spin d⁵ and octahedral d³, the missing orbital term can change its couplings by up to a factor of three, or even their sign."], "structure_in_HSE06": {"in_words": "One Mn lies on a 6-fold site of Ti, with 6 O at 1.84 to 1.94 Å.", "atoms_as_element_x_y_z_spin": ["Mn 0.00 0.00 0.00 2.84", "O -0.01 1.79 -0.42 0.02", "O 1.85 -0.13 0.32 0.08", "O -1.85 -0.13 0.32 0.08", "O 0.00 0.01 1.88 0.00", "O 0.00 -0.13 -1.90 0.02", "O 0.00 -1.93 -0.19 0.87"]}, "spin_on_all_atoms_by_element": {"HSE06": {"Mn": 2.84, "O": 1.16, "Ti": 0.0}, "DD-PBE0": {"Mn": 2.77, "O": 1.22, "Ti": 0.01}, "r²SCAN": {"Mn": 2.71, "O": 1.26, "Ti": 0.02}, "PBEsol": {"Mn": 2.59, "O": 1.34, "Ti": 0.07}}, "isotopes": {"⁵⁵Mn": {"I": "5/2", "γ/2π_MHz/T": 10.529, "Q_barn": 0.33, "natural_abundance_percent": 100.0, "tests_on_radicals": {"with pure d spin": {"all_electron_a_in_HSE06_MHz": -291, "VASP's_error_percent": {"HSE06": -9, "r²SCAN": 13, "PBEsol": 0}}}}, "¹⁷O": {"I": "5/2", "γ/2π_MHz/T": -5.774, "Q_barn": -0.0256, "natural_abundance_percent": 0.038, "tests_on_radicals": {"with s-like spin": {"all_electron_a_in_HSE06_MHz": -275, "VASP's_error_percent": {"HSE06": 3, "r²SCAN": 15, "PBEsol": 6}}, "with pure p spin": {"all_electron_a_in_HSE06_MHz": -58.8, "VASP's_error_percent": {"HSE06": 5, "r²SCAN": 69, "PBEsol": 19}}, "VASP's_error_in_b_in_HSE06_percent": 2}}, "⁴⁷Ti": {"I": "5/2", "γ/2π_MHz/T": -2.404, "Q_barn": 0.302, "natural_abundance_percent": 7.44, "tests_on_radicals": {"with pure d spin": {"all_electron_a_in_HSE06_MHz": 54.8, "VASP's_error_percent": {"HSE06": 21, "r²SCAN": -7}}, "with s-like spin": {"all_electron_a_in_HSE06_MHz": -40.1, "VASP's_error_percent": {"HSE06": -18, "r²SCAN": 28, "PBEsol": -20}}, "VASP's_error_in_b_in_HSE06_percent": 6}}}, "about_the_shells": "No symmetry was imposed on the runs. The approximate point group has those of the crystal's operations that keep the nearby atoms within 0.07 Å (0.2 Å in a flexible network, if its bonds match), and the main spins and their couplings within 15%, in HSE06 or on a mesh if one was run. Spins and tensors are averaged over it, since the supercell and its k-point often have less symmetry than the defect. Where they split like nuclei by more than that, the group found is too low. A shell is the nuclei of one element that lie about as far from the defect's middle and whose principal values match within about 5% of the largest, by symmetry or by chance. Its values are their mean, and its place, neighbours and axis are those of one of them. Only the defect's own atoms, those with the most spin and the most strongly coupled are given, and none that lies nearly as close to the defect's image in the next cell. The values are for one frozen structure, whose spin can be gathered on fewer atoms than ESR finds. A real centre that hops or tunnels between like distortions shows their average, and one on another of the host's sites may differ.", "approximate_point_group": "Cs", "shells": [{"nucleus": "⁵⁵Mn", "count": 1, "role": "the defect's own and the one with the most spin in HSE06", "place_Å": "0.00 0.00 0.00", "neighbours": "6 O at 1.84 to 1.94 Å", "spin_on_each_atom": {"HSE06": 2.842, "DD-PBE0": 2.765, "r²SCAN": 2.715, "PBEsol": 2.594}, "spin_in_its_sphere_in_HSE06": {"s": 0.012, "p": 0.024, "d": 2.811}, "isotropic_a_MHz": {"HSE06": -103, "DD-PBE0": -101, "r²SCAN": -90.3, "PBEsol": -93.1}, "core's_part_of_a_in_HSE06_MHz": -182, "axial_b_MHz": {"HSE06": 2.07, "DD-PBE0": 1.96, "r²SCAN": 1.68, "PBEsol": 1.74}, "principal_values_in_HSE06_MHz": [-106, -103, -98.5], "axis_of_b_in_HSE06": "0.00 0.46 0.89", "quadrupole_coupling_eQVzz/h_MHz": {"HSE06": 11.2, "DD-PBE0": 8.72, "r²SCAN": 7.34, "PBEsol": 2.69}, "η_in_HSE06": 0.48}, {"nucleus": "¹⁷O", "count": 1, "place_Å": "0.00 -1.93 -0.19", "from_the_nearest_atom_with_the_most_spin_Å": 1.94, "neighbours": "1 Mn at 1.94 Å and 2 Ti at 2.10 to 2.32 Å", "spin_on_each_atom": {"HSE06": 0.873, "DD-PBE0": 0.831, "r²SCAN": 0.805, "PBEsol": 0.669}, "spin_in_its_sphere_in_HSE06": {"s": 0.013, "p": 0.692}, "isotropic_a_MHz": {"HSE06": -13.9, "DD-PBE0": -11.8, "r²SCAN": -25.7, "PBEsol": -7.09}, "core's_part_of_a_in_HSE06_MHz": 27.7, "axial_b_MHz": {"HSE06": -32.0, "DD-PBE0": -30.5, "r²SCAN": -29.5, "PBEsol": -23.6}, "principal_values_in_HSE06_MHz": [-77.8, 19.7, 16.4], "axis_of_b_in_HSE06": "1.00 0.00 0.00", "quadrupole_coupling_eQVzz/h_MHz": {"HSE06": -13.1, "DD-PBE0": -12.2, "r²SCAN": -11.5, "PBEsol": -8.18}, "η_in_HSE06": 0.47}, {"nucleus": "¹⁷O", "count": 2, "place_Å": "-1.85 -0.13 0.32", "from_the_nearest_atom_with_the_most_spin_Å": 1.88, "neighbours": "1 Mn at 1.88 Å and 2 Ti at 1.95 to 2.02 Å", "spin_on_each_atom": {"HSE06": 0.077, "DD-PBE0": 0.097, "r²SCAN": 0.108, "PBEsol": 0.138}, "spin_in_its_sphere_in_HSE06": {"s": 0.002, "p": 0.056}, "isotropic_a_MHz": {"HSE06": -2.91, "DD-PBE0": -2.91, "r²SCAN": -5.29, "PBEsol": -2.13}, "core's_part_of_a_in_HSE06_MHz": 2.44, "axial_b_MHz": {"HSE06": -3.72, "DD-PBE0": -4.04, "r²SCAN": -4.15, "PBEsol": -4.64}, "principal_values_in_HSE06_MHz": [-10.3, 3.68, -2.06], "axis_of_b_in_HSE06": "-0.31 0.94 0.14", "quadrupole_coupling_eQVzz/h_MHz": {"HSE06": -3.63, "DD-PBE0": -3.39, "r²SCAN": -3.15, "PBEsol": -2.76}, "η_in_HSE06": 0.09}, {"nucleus": "¹⁷O", "count": 1, "place_Å": "-0.01 1.79 -0.42", "from_the_nearest_atom_with_the_most_spin_Å": 1.84, "neighbours": "1 Mn at 1.84 Å and 2 Ti at 1.95 to 1.99 Å", "spin_on_each_atom": {"HSE06": 0.016, "DD-PBE0": 0.029, "r²SCAN": 0.036, "PBEsol": 0.055}, "spin_in_its_sphere_in_HSE06": {"s": -0.001}, "isotropic_a_MHz": {"HSE06": 1.94, "DD-PBE0": 1.41, "r²SCAN": -0.24, "PBEsol": 0.98}, "core's_part_of_a_in_HSE06_MHz": 0.24, "axial_b_MHz": {"HSE06": 2.95, "DD-PBE0": 2.69, "r²SCAN": 2.44, "PBEsol": 2.29}, "principal_values_in_HSE06_MHz": [7.83, -1.53, -0.49], "axis_of_b_in_HSE06": "0.00 0.86 -0.50", "quadrupole_coupling_eQVzz/h_MHz": {"HSE06": -4.35, "DD-PBE0": -4.07, "r²SCAN": -3.81, "PBEsol": -3.31}, "η_in_HSE06": 0.32}, {"nucleus": "¹⁷O", "count": 1, "place_Å": "0.00 0.01 1.88", "from_the_nearest_atom_with_the_most_spin_Å": 1.88, "neighbours": "1 Mn at 1.88 Å and 2 Ti at 1.95 Å", "spin_on_each_atom": {"HSE06": 0.001, "DD-PBE0": 0.013, "r²SCAN": 0.02, "PBEsol": 0.029}, "spin_in_its_sphere_in_HSE06": {"p": -0.007}, "isotropic_a_MHz": {"HSE06": 0.1, "DD-PBE0": -0.04, "r²SCAN": -0.9, "PBEsol": 0.2}, "core's_part_of_a_in_HSE06_MHz": -0.13, "axial_b_MHz": {"HSE06": 2.64, "DD-PBE0": 2.39, "r²SCAN": 2.07, "PBEsol": 2.0}, "principal_values_in_HSE06_MHz": [5.39, -4.68, -0.4], "quadrupole_coupling_eQVzz/h_MHz": {"HSE06": 3.28, "DD-PBE0": 3.02, "r²SCAN": 2.8, "PBEsol": 2.36}, "η_in_HSE06": 0.78}, {"nucleus": "¹⁷O", "count": 2, "place_Å": "1.87 -3.82 0.37", "from_the_nearest_atom_with_the_most_spin_Å": 4.27, "neighbours": "3 Ti at 1.92 to 2.00 Å", "spin_on_each_atom": {"HSE06": 0.034, "DD-PBE0": 0.041, "r²SCAN": 0.045, "PBEsol": 0.058}, "spin_in_its_sphere_in_HSE06": {"s": 0.001, "p": 0.03}, "isotropic_a_MHz": {"HSE06": -2.04, "DD-PBE0": -1.91, "r²SCAN": -2.57, "PBEsol": -1.56}, "core's_part_of_a_in_HSE06_MHz": 1.26, "axial_b_MHz": {"HSE06": -1.63, "DD-PBE0": -1.84, "r²SCAN": -2.01, "PBEsol": -2.37}, "principal_values_in_HSE06_MHz": [-5.3, -0.42, -0.4], "axis_of_b_in_HSE06": "-0.41 0.89 -0.21", "quadrupole_coupling_eQVzz/h_MHz": {"HSE06": -1.17, "DD-PBE0": -1.09, "r²SCAN": -0.98, "PBEsol": -0.99}, "η_in_HSE06": 0.81}, {"nucleus": "¹⁷O", "count": 1, "place_Å": "0.00 -0.13 -1.90", "from_the_nearest_atom_with_the_most_spin_Å": 1.9, "neighbours": "1 Mn at 1.90 Å and 2 Ti at 1.94 to 1.99 Å", "spin_on_each_atom": {"HSE06": 0.015, "DD-PBE0": 0.027, "r²SCAN": 0.034, "PBEsol": 0.044}, "spin_in_its_sphere_in_HSE06": {"p": 0.006}, "isotropic_a_MHz": {"HSE06": -0.02, "DD-PBE0": -0.11, "r²SCAN": -1.18, "PBEsol": 0.19}, "core's_part_of_a_in_HSE06_MHz": 0.37, "axial_b_MHz": {"HSE06": -2.57, "DD-PBE0": -2.62, "r²SCAN": -2.52, "PBEsol": -2.69}, "principal_values_in_HSE06_MHz": [-5.17, 4.99, 0.11], "quadrupole_coupling_eQVzz/h_MHz": {"HSE06": 3.17, "DD-PBE0": 2.88, "r²SCAN": 2.65, "PBEsol": 2.15}, "η_in_HSE06": 0.74}, {"nucleus": "⁴⁷Ti", "count": 1, "place_Å": "0.00 1.79 -2.41", "from_the_nearest_atom_with_the_most_spin_Å": 3.0, "neighbours": "6 O at 1.91 to 1.99 Å", "spin_on_each_atom": {"HSE06": 0.006, "DD-PBE0": 0.008, "r²SCAN": 0.009, "PBEsol": 0.015}, "spin_in_its_sphere_in_HSE06": {"s": 0.001, "p": 0.001, "d": 0.005}, "isotropic_a_MHz": {"HSE06": -1.23, "DD-PBE0": -1.27, "r²SCAN": -1.43, "PBEsol": -1.3}, "core's_part_of_a_in_HSE06_MHz": 0.06, "axial_b_MHz": {"HSE06": -0.19, "DD-PBE0": -0.2, "r²SCAN": -0.19, "PBEsol": -0.2}, "principal_values_in_HSE06_MHz": [-1.62, -1.13, -0.94], "axis_of_b_in_HSE06": "0.00 -0.59 0.81", "quadrupole_coupling_eQVzz/h_MHz": {"HSE06": -5.37, "DD-PBE0": -5.35, "r²SCAN": -5.6, "PBEsol": -5.4}, "η_in_HSE06": 0.26}], "agreement_between_methods": {"about": "Each is against HSE06. The overlap is 1 − Σ|s − s′|/Σ(|s| + |s′|) over all atoms, and is 1 where their spins are the same. The counts and the mean are over the shells above that have a principal value of 5 MHz or more in HSE06, and the mean is of the changes' sizes, in the principal value whose axis lies nearest to that of HSE06's largest.", "DD-PBE0": {"overlap_of_the_atoms'_spins": 0.97, "shells_with_the_same_sign_of_a": "6 of 7", "same_strongest_shell": true, "mean_change_in_the_largest_principal_value_percent": 7}, "r²SCAN": {"overlap_of_the_atoms'_spins": 0.95, "shells_with_the_same_sign_of_a": "5 of 7", "same_strongest_shell": true, "mean_change_in_the_largest_principal_value_percent": 25}, "PBEsol": {"overlap_of_the_atoms'_spins": 0.89, "shells_with_the_same_sign_of_a": "6 of 7", "same_strongest_shell": true, "mean_change_in_the_largest_principal_value_percent": 17}}, "host_crystal": {"space_group": "I4_1/amd", "primitive_cell_Å": ["-3.7775 0.0000 0.0000", "0.0000 -3.7775 0.0000", "1.8888 1.8888 4.7904"], "supercell_matrix": [[2, -1, 2], [1, -2, -2], [4, 1, 1]], "nearest_image_Å": 12.8}, "run_times": ["a rough start in PBEsol or PBEsol+U, an HSE06 relaxation, and the couplings in HSE06 and then in the three other methods, in VASP (162 atoms): 13,621 s on 16 vCPUs (AMD EPYC).", "a rough start in PBEsol or PBEsol+U and an HSE06 relaxation of the other state, in VASP (162 atoms): 7,271 s on 16 vCPUs (AMD EPYC)."]}